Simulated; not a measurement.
{"formula": "C10H18N2O6Zn2", "space_group": "P2_1/c", "property": "spin–orbit splittings at the band edges", "method": {"name": "r²SCAN with spin–orbit coupling", "program": "dft", "known_error": "In our tests on 11 semiconductors with no atom heavier than tellurium, r²SCAN's split-off energies were typically 5% under the measured ones (in Carrier and Wei, arXiv:cond-mat/0403409), while its gaps are usually too narrow, and its spin splittings have had only one test against measurement (Sakano et al., arXiv:1205.3005)."}, "notes": ["The bands, and so the gap, were made self-consistent with spin–orbit coupling, with no atom moved.", "The crystal has an inversion, which with time reversal keeps every level twofold, so no band's spins are split.", "The remaining notes are on the crystal's structure and ground state.", "The gap in r²SCAN+rVV10 is typically 20 to 30% too narrow, by our tests."], "structure": {"cell": {"a": 7.598, "b": 12.971, "c": 6.431, "beta": 108.49}, "sites": [["N", "4e", 0.1577, 0.0624, 0.1281], ["H", "4e", 0.0403, 0.042, 0.3776], ["H", "4e", 0.1079, 0.5749, 0.7776], ["H", "4e", 0.1891, 0.7484, 0.7326], ["H", "4e", 0.2195, 0.5652, 0.4612], ["H", "4e", 0.2322, 0.0569, 0.8393], ["H", "4e", 0.3403, 0.0923, 0.4408], ["H", "4e", 0.4006, 0.5153, 0.8065], ["H", "4e", 0.3742, 0.6139, 0.1739], ["H", "4e", 0.4887, 0.1114, 0.0507], ["Zn", "4e", 0.0645, 0.2136, 0.1007], ["C", "4e", 0.0431, 0.001, 0.2307], ["C", "4e", 0.1534, 0.0108, 0.9212], ["C", "4e", 0.3502, 0.0644, 0.2845], ["C", "4e", 0.4619, 0.2469, 0.2198], ["C", "4e", 0.4866, 0.1308, 0.2156], ["O", "4e", 0.0579, 0.7299, 0.1819], ["O", "4e", 0.3043, 0.2157, 0.7139], ["O", "4e", 0.4033, 0.6969, 0.7728]], "relaxed_in": "r²SCAN+rVV10", "starting_structure": "a measured one from the Crystallography Open Database"}, "values": {"r²SCAN_gap_without_the_coupling_eV": 5.13, "r²SCAN_gap_with_the_coupling_eV": 5.13, "valence_top_at": "Γ", "conduction_bottom_at": "Γ", "valence_spin_splitting_meV": 0, "valence_spin_splitting_coefficient_α_eV_Å": 0, "conduction_spin_splitting_meV": 0, "conduction_spin_splitting_coefficient_α_eV_Å": 0}, "ground_state": {"method": "r²SCAN+rVV10", "program": "dft", "energy_above_hull_meV_per_atom": 108, "magnetic_order": "none"}, "notes_on_the_results": {"notes": ["Without the coupling, neither edge is a threefold level that lies clear of the other bands, so no split-off energy is given."]}, "run_times": {"this_property": ["r²SCAN single point, 2 runs (76 atoms): 10 s (20 k-points) and 23 s (90 k-points) on 16 vCPUs (AMD EPYC).", "r²SCAN single point with band energies, 2 runs (76 atoms, 20 k-points): 12 s (bands at 11 k-points) and 30 s (bands at 69 k-points) on 16 vCPUs (AMD EPYC).", "r²SCAN+SOC single point with band energies (76 atoms, 20 k-points, with a search for the band edges over many further k-points): 28 s on 16 vCPUs (AMD EPYC).", "Together these used 27 vCPU-minutes."]}}